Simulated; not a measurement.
{"formula": "Ti4GaGeN2", "space_group": "P-6m2", "property": "optical response and colour of a metal", "method": {"name": "r²SCAN", "program": "dft", "known_error": "In our tests on 21 metals, its reflectance near 633 nm missed the measured one by 4 percentage points in the median, but by 19 to 28 in copper, TiN and AuAl₂, and in an earlier test by 38 in VN."}, "notes": ["The spectrum is that of independent particles, without local fields or spin–orbit coupling. The free electrons' damping isn't calculated, but taken as 0.1 eV. The transitions between bands are smeared by 0.1 eV, and their lifetimes, which would smooth peaks and dips, are left out.", "A reflectance is a flat surface's at normal incidence, and the colour is that of its mirror reflection in daylight. They and ε are means over polarisations. The film is free-standing and has that mean ε, and the sunlight is AM1.5G. The sphere is far smaller than the wavelength, and a value for a range is a mean over photon energy. The dip is the lowest clear local minimum from 390 to 750 nm, and its place is only rough.", "The lowest plasmon is taken as the first energy at which ε₁ rises through zero with an ε₂ under 2, or under 5 if that zero is sharp. The strongest peak of energy loss can lie far higher. Over 8 eV ε₁ often grazes zero, so the plasmon can be many eV wide, and another zero could have counted. Its energy hasn't been tested against measurement."], "values": {"unscreened_plasma_energy_of_free_electrons_eV": 4.09, "least_unscreened_plasma_energy_over_polarisations_eV": 2.85, "polarisation_of_plasmon_and_onset": "across c", "lowest_plasmon_eV": 15.86, "interband_onset_eV": null, "reflectance_percent": {"450 nm": 50, "550 nm": 55, "633 nm": 52, "650 nm": 51}, "permittivity_at_633_nm": {"ε1": 4.3, "ε2": 21}, "dip_in_reflectance": {"wavelength_nm": 700, "reflectance_percent": 50}, "interband_ε2": {"0.5 eV": 78, "0.75 eV": 43, "1 eV": 35, "1.25 eV": 25, "1.5 eV": 21, "2 eV": 21, "3 eV": 12, "5 eV": 9.7}, "colour_CIELAB": {"L*": 79, "a*": -4, "b*": 4, "C*": 5}, "sunlight_absorbed_by_an_opaque_piece_percent": 43, "daylight_through_a_10_nm_film_percent": 21, "width_of_hyperbolic_range_eV": 0.0, "absorption_of_a_small_sphere_in_water_um2_per_um3": {"400 to 700 nm": 15, "700 to 1350 nm": 5.9}, "mean_interband_ε2_from_800_to_2500_nm": 37}, "structure": {"cell": {"a": 3.012, "c": 13.043}, "sites": [["Ti", "2g", 0, 0, 0.3424], ["Ti", "2h", "1/3", "2/3", 0.1655], ["Ga", "1a", 0, 0, 0], ["Ge", "1d", "1/3", "2/3", 0.5], ["N", "2i", "2/3", "1/3", 0.2525]], "relaxed_in": "r²SCAN", "starting_structure": "a calculated one from the Open Quantum Materials Database"}, "ground_state": {"method": "r²SCAN", "program": "dft", "energy_above_hull_meV_per_atom": 28, "magnetic_order": "none"}, "notes_on_the_results": {"notes": ["The free electrons' plasma energy is 4.09 eV (4.6 across c and 2.8 along c). The plasmon is given for light polarised across c, where the crystal conducts best. That polarisation's ε₁ first rises through zero at 1.61 eV, but with an ε₂ of 18 that is too damped to count as a plasmon. The lowest zero that is sharp, or has little loss, is the plasmon at 15.86 eV.", "Up to 8 eV, the mean ε₂ of the transitions between bands has local peaks of 79 at 0.5 eV and 12 at 5.3 eV. For light polarised across c, the ε₂ of the transitions between bands is already over 1 at 0.3 eV, the lowest energy that is looked at, so no onset is given. A clear window, in which it stays under 1 just above the plasmon, is looked for only where the plasmon lies under 5 eV.", "At 633 nm, depending on the polarisation, it reflects 53% across c and 49% along c, a contrast of 4 points.", "The absorption of a small sphere of it in water has no strong, clear peak between 0.5 and 5 eV, but rises to 45 μm² per μm³ by 5 eV. The sphere's plasmon needs ε₁ near −3.5 and a small ε₂.", "From 2.16 eV to 3.34 eV, ε₁ is negative for one polarisation and positive for another, and that is the widest of several such stretches. But to count as hyperbolic it has to be larger in size than ε₂ in both, and no such range is 0.05 eV wide. Within that stretch it comes nearest at 2.38 eV, where ε is −3.7 + 20i across c and 3.2 + 18i along c."]}, "run_times": {"this_property": ["r²SCAN single point with independent-particle optics (8 atoms, 784 k-points, 97 bands, k·p interpolation between the k-points): 73 s on 4 vCPUs (AMD EPYC)."]}}